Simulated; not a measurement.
{"formula": "CoIr2", "space_group": "P-3m1", "property": "Bader charges", "method": {"name": "r²SCAN, with Bader's analysis of the density", "program": "our DFT code", "known_error": "In our tests on over 100 crystals, our DFT code's and VASP's mean charges of an element differed by 0.01 e in the median, and by about 0.3 e at most, in perchlorates, where our DFT code's match a calculation with all the electrons."}, "notes": ["A Bader charge is not an oxidation state: in a salt it's usually smaller, and in an alloy it also counts how the atoms share the space.", "Our own script averages the atoms' charges, and gives any maximum of the density on a bond between two like atoms of a non-metal or metalloid to those atoms.", "Electrons between the atoms, as in an electride, count as an atom's unless the density has a maximum there.", "The values leave out spin–orbit coupling.", "The remaining notes are on the crystal's structure and ground state.", "r²SCAN puts the magnetic metals Cr, Fe and Co too low in energy beside many of their compounds, so one that has been made can seem unstable, most of all where that element is among its competing phases.", "r²SCAN can give a metal moments that are too large, or that the real one lacks, and can choose the wrong order."], "structure": {"cell": {"a": 2.677, "c": 6.416}, "sites": [["Co", "1a", 0, 0, 0], ["Ir", "2d", "1/3", "2/3", 0.3224]], "relaxed_in": "r²SCAN", "starting_structure": "a calculated one from the Alexandria database"}, "values": {"mean_charges_e": {"Co": 0.42, "Ir": -0.21}, "mean_basin_volumes_Å3": {"Co": 10.2, "Ir": 14.8}}, "ground_state": {"method": "r²SCAN", "program": "our DFT code", "energy_above_hull_meV_per_atom": 38, "magnetic_order": "antiferromagnetic"}, "run_times": {"this_property": ["Our DFT code, r²SCAN single point with Bader charges (6 atoms, 1,296 k-points, spin-polarised): 43 s on 4 vCPUs (AMD EPYC)."]}}